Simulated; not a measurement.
{"formula": "PrScO3", "space_group": "Pnma", "property": "lattice thermal conductivity", "of": {"temperature_K": 600}, "method": {"name": "the phonons' Boltzmann equation with three-phonon, four-phonon and isotope scattering, and wave-like tunnelling between branches, on forces from r²SCAN", "program": "Our DFT code, phono3py 4.13 and FourPhonon 1.3, with our own scripts for the force constants", "known_error": "In our test of r²SCAN near 300 K on 7 crystals with such strongly damped phonons, it was typically a factor of 1.4 from the measured value, and mostly too low."}, "notes": ["The conductivity is a mean over directions, for the perfect lattice as it is at 0 K, whether or not that survives to this temperature.", "The force constants were fitted to the forces in 70 randomly displaced supercells, with Born charges found by perturbation theory in our DFT code with r²SCAN.", "The strongest bonds set the cubic forces' share, which says little of a loosely held atom.", "The carriers' medians are weighted by the heat that each mode carries, and that of the free path needn't be the product of the other two. These medians follow whichever modes still carry the heat, so more scattering can raise them.", "Branches are counted from the lowest at each wavevector.", "The phonons' mesh has 315 wavevectors, and a listed mode's share of the heat is that of all its equivalent wavevectors together. The modes nearest Γ also stand for the longer waves that the mesh misses, so their shares, and those of the lowest frequencies, depend on the mesh.", "Tunnelling between branches is in the conductivity, and is left out of the shares of the heat and of the medians.", "The 4f levels of Pr, which scatter phonons and hold heat in a real crystal, are left out.", "An element's sites are numbered in the order in which the structure lists them.", "Wavevectors q are in the reciprocal axes of the conventional cell.", "Our tests of these vibrations against measurement had no crystal with a partly filled 4f shell in the core.", "The remaining notes are on the crystal's structure and ground state.", "Pr is calculated as trivalent, with its 4f electrons held in the core, so their moment and levels are left out. Its PAW file is pslibrary's, regenerated with an added f projector that was set by agreement with VASP.", "Pr's filled 4f level can really lie above the anions' bands, and narrow the gap greatly.", "The gap in r²SCAN is usually too narrow, unless a real 4f level lies inside it."], "caution": "Some of these results are doubtful; see the notes after them.", "values": {"conductivity_W_per_m_K": 2.8, "conductivity_by_axis_W_per_m_K": {"a": 2.6, "b": 2.8, "c": 3.1}, "isotopically_pure_conductivity_W_per_m_K": 2.8, "conductivity_in_100_nm_grains_W_per_m_K": 2.2, "conductivity_by_axis_within_one_100_nm_grain_W_per_m_K": {"a": 2.1, "b": 2.2, "c": 2.3}, "frequency_below_which_heat_is_carried_in_100_nm_grains_cm-1": {"50%": 70, "90%": 291}, "percent_of_heat_by_the_lowest_three_branches_in_100_nm_grains": 70, "lattice_thermal_diffusivity_mm2_per_s": 0.96, "isochoric_heat_capacity_MJ_per_m3_K": 2.97, "heat_carriers": {"median_free_path_nm": 33, "median_speed_km_per_s": 3.3, "median_lifetime_ps": 8.4, "percent_of_heat_capacity_that_carries_half_the_heat": 0.31}, "frequency_below_which_heat_is_carried_cm-1": {"50%": 57, "90%": 251}, "percent_of_heat_by_frequency_cm-1": {"0 to 50": 39, "50 to 100": 41, "100 to 150": 4, "150 to 200": 1, "200 to 250": 4, "250 to 300": 4, "300 to 350": 2, "over 350": 4}, "percent_of_heat_by_branch": {"1": 22, "2": 28, "3": 30, "4": 1, "5": 0, "6": 1, "7 to 60": 19}, "modes_that_carry_the_most_heat": [{"branch": 3, "at": "q = (0, 0, 1/9)", "equivalent_wavevectors": 2, "frequency_cm-1": 46, "speed_km_per_s": 6.7, "lifetime_ps": 26, "percent_of_heat": 7.6}, {"branch": 3, "at": "q = (1/7, 0, 0)", "equivalent_wavevectors": 2, "frequency_cm-1": 53, "speed_km_per_s": 5.8, "lifetime_ps": 14, "percent_of_heat": 4.2}, {"branch": 3, "at": "q = (0, 1/5, 1/9)", "equivalent_wavevectors": 4, "frequency_cm-1": 70, "speed_km_per_s": 5.7, "lifetime_ps": 8.7, "percent_of_heat": 4.0}, {"branch": 3, "at": "q = (0, 1/5, 0)", "equivalent_wavevectors": 2, "frequency_cm-1": 54, "speed_km_per_s": 5.9, "lifetime_ps": 12, "percent_of_heat": 3.8}, {"branch": 3, "at": "q = (1/7, 0, 1/9)", "equivalent_wavevectors": 4, "frequency_cm-1": 70, "speed_km_per_s": 6.0, "lifetime_ps": 6.4, "percent_of_heat": 3.2}, {"branch": 2, "at": "q = (1/7, 0, 1/9)", "equivalent_wavevectors": 4, "frequency_cm-1": 42, "speed_km_per_s": 3.7, "lifetime_ps": 16, "percent_of_heat": 3.0}, {"branch": 2, "at": "q = (0, 0, 1/9)", "equivalent_wavevectors": 2, "frequency_cm-1": 25, "speed_km_per_s": 3.8, "lifetime_ps": 32, "percent_of_heat": 3.0}, {"branch": 1, "at": "q = (0, 1/5, 0)", "equivalent_wavevectors": 2, "frequency_cm-1": 32, "speed_km_per_s": 3.7, "lifetime_ps": 24, "percent_of_heat": 3.0}], "heat_capacity_weighted_anharmonic_linewidth_percent_of_frequency": 5.4, "cubic_forces_at_classical_thermal_displacements_percent_of_harmonic": 20, "four_phonon_percent_of_heat_carrying_phonons_scattering": 14, "tunnelling_percent_of_conductivity": 20}, "structure": {"cell": {"a": 5.812, "b": 8.054, "c": 5.618}, "sites": [["Pr", "4c", 0.0536, 0.25, 0.4855], ["Sc", "4a", 0, 0, 0], ["O", "4c", 0.4638, 0.25, 0.603], ["O", "8d", 0.2023, 0.5548, 0.7017]], "relaxed_in": "r²SCAN", "starting_structure": "a measured one from the Crystallography Open Database"}, "ground_state": {"method": "r²SCAN", "program": "our DFT code", "energy_above_hull_meV_per_atom": 0, "magnetic_order_without_4f_moments": "none"}, "notes_on_the_results": {"notes": ["The conductivity would be 14% higher without four-phonon scattering, and unchanged in the relaxation-time approximation.", "Our own correction for the longest sound waves, which phono3py's mesh samples poorly, gives 16% of the conductivity.", "The grains' walls are taken to scatter every phonon. The conductivity in grains includes 0.58 W/(m K) of tunnelling, which was calculated again with the walls' scattering added to the modes' widths. The values by axis within one grain include tunnelling.", "Tunnelling isn't calculated again for the mean values without four-phonon scattering and with one isotope of each element, but is held at 0.58 W/(m K).", "By the fitted force constants, the lowest optical mode at Γ is 93 cm⁻¹, moving the atoms mostly along b, with 84% of its kinetic energy on Pr and 11% on O (11% on O2); and the lowest mode of the waves that double the cell, at q = (0, 1/2, 0), is 73 cm⁻¹, moving the atoms mostly along c, with 70% of its kinetic energy on Pr, 16% on O (11% on O2) and 14% on Sc. A mode can be low because its atoms are heavy, so these shares needn't show which atom is held most loosely.", "At 600 K its phonons are strongly damped. Heat then also shifts their frequencies, which is left out, and can change the value by a third or more.", "A separate calculation of its harmonic spectrum, by frozen waves, found no imaginary mode at its own wavevectors."]}, "run_times": {"this_property": ["Drawing of randomly displaced supercells: 2 s on 4 vCPUs (AMD EPYC).", "Our DFT code, r²SCAN single point, 74 runs: from 8 s (60 atoms, 6 k-points) to 33 s (100 atoms, 2×2×2 k-mesh) on 16 vCPUs (AMD EPYC), summing to 20 min.", "Our DFT code, r²SCAN DFPT permittivity and Born charges with their ground state (20 atoms, 36 k-points, 144-point k-mesh for the field's response in a reduced basis): 86 s on 16 vCPUs (AMD EPYC).", "phono3py and FourPhonon, phonon Boltzmann transport with three-phonon scattering and randomly sampled four-phonon processes, after a fit of force constants to given forces (20 atoms, 315 three-phonon q-points): 4.8 min on 16 vCPUs (AMD EPYC).", "Together these used 7.0 vCPU-hours."]}}